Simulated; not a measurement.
{"formula": "BaMg2(BO3)2", "space_group": "P-1", "property": "lattice thermal conductivity", "of": {"temperature_K": 300}, "method": {"name": "harmonic phonons by finite displacements in r²SCAN", "program": "Our DFT code for the forces and phonopy 4.13 for the interpolation, with our own scripts for the force constants and sums", "known_error": "In our tests of r²SCAN, 11 of 136 crystals with a measured structure had an imaginary mode, and in 7 crystals whose lowest mode was at 20i to 73i cm⁻¹, VASP's lay within 9 cm⁻¹ of it."}, "notes": ["Wavevectors q are in the reciprocal axes of the conventional cell.", "The remaining notes are on the crystal's structure and ground state.", "The gap in r²SCAN is typically 20 to 30% too narrow, by our tests."], "values": {"conductivity_W_per_m_K": null}, "structure": {"cell": {"a": 4.975, "b": 5.183, "c": 6.91, "alpha": 86.47, "beta": 73.28, "gamma": 62.34}, "sites": [["Ba", "1a", 0, 0, 0], ["Mg", "2i", 0.4243, 0.3219, 0.6433], ["B", "2i", 0.2685, 0.3068, 0.2723], ["O", "2i", 0.0225, 0.535, 0.2233], ["O", "2i", 0.3368, 0.022, 0.2404], ["O", "2i", 0.478, 0.3542, 0.3465]], "relaxed_in": "r²SCAN", "starting_structure": "a calculated one from the Alexandria database"}, "ground_state": {"method": "r²SCAN", "program": "our DFT code", "energy_above_hull_meV_per_atom": 71, "magnetic_order": "none"}, "notes_on_the_results": {"notes": ["No conductivity was calculated, since the Boltzmann equation needs every phonon to be real.", "There are imaginary modes at 1 of the 8 wavevectors that were calculated. The lowest calculated mode is 13i cm⁻¹ at q = (0, 1/2, 1/2). It has 58% of its kinetic energy on Ba, 28% on O and 12% on Mg. So the crystal would probably distort at 0 K, unless zero-point motion prevents it. Heat can make such a structure stable, which harmonic phonons can't show."]}, "run_times": {"this_property": ["Our DFT code, r²SCAN single point, 37 runs (11 atoms, 96 k-points): 9 to 13 s each on 4 vCPUs (AMD EPYC), summing to 6.8 min.", "Our DFT code, r²SCAN single point, 126 runs (22 atoms, 48 k-points): 7 to 12 s each on 16 vCPUs (AMD EPYC), summing to 19 min.", "Our DFT code, r²SCAN DFPT permittivity and Born charges with their ground state (11 atoms, 75 k-points, further k-points of its own for the field's response): 16 s on 16 vCPUs (AMD EPYC).", "phonopy, phonon spectrum and thermal properties from given force constants (11 atoms): 13 s on 4 vCPUs (Intel Xeon).", "phonopy, phonon density of states from given force constants (11 atoms): 6 s on 4 vCPUs (Intel Xeon).", "Together these used 5.6 vCPU-hours."]}}